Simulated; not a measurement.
{"formula": "Co3IrGa4", "space_group": "I4/mmm", "property": "Mössbauer parameters", "of": {"nucleus": "193Ir"}, "method": {"name": "r²SCAN", "program": "dft", "known_error": "These runs use the DFT code's usual PAW data, as the ground state did."}, "notes": ["The hyperfine field rests on the calculated magnetic order, leaves out its orbital and dipolar parts, which can be as large, and isn't given as a value. It has hardly been tested at this nucleus, and may be several times off.", "Spin–orbit coupling is left out, which can move the gradients at and beside Ir. In our tests it moved some heavy elements' by next to nothing, and Bi's in Bi₂Se₃ by over half.", "The gradients are those of the magnetic state, whose order, uneven filling of the orbitals or slight distortion can give a site a gradient or an asymmetry that the structure's symmetry forbids.", "The remaining notes are on the crystal's structure and ground state.", "r²SCAN puts the magnetic metals Cr, Fe and Co too low in energy beside many of their compounds, so one that has been made can seem unstable, most of all where that element is among its competing phases.", "r²SCAN can give a metal moments that are too large, or that the real one lacks, and can choose the wrong order."], "caution": "The crystal's structure or ground state is in some doubt; see the notes after the results.", "structure": {"cell": {"a": 4.145, "c": 11.49}, "sites": [["Co", "2a", 0, 0, 0], ["Co", "4e", 0, 0, 0.249], ["Ir", "2b", 0, 0, 0.5], ["Ga", "8g", 0, 0.5, 0.1307]], "relaxed_in": "r²SCAN", "starting_structure": "a calculated one from the Alexandria database"}, "values": {"sites": {"Ir": {"isomer_shift_mm_per_s": -0.51, "quadrupole_splitting_mm_per_s": -0.64, "Vzz_1e21_V_per_m2": -4.13, "asymmetry": 0, "Vzz_axis": "along c", "contact_hyperfine_field_T": null}}}, "ground_state": {"method": "r²SCAN", "program": "dft", "energy_above_hull_meV_per_atom": 33, "magnetic_order": "ferrimagnetic", "kind_of_order_is_decided_in_this_method": false}, "notes_on_the_results": {"notes": ["The parameters are for atoms at rest. Velocities are for the γ ray of 73 keV. The splitting has the sign of eQVzz, for the ground level's tabulated quadrupole moment Q of +751 mb (Stone, IAEA, INDC(NDS)-0833, 2021).", "At Ir the calculation gives a contact hyperfine field of +10.6 T, counted as positive along the crystal's net spin moment.", "By Löwdin's projections in the DFT code, Ir's d orbitals hold 8.19 electrons, and dxy + dx²−y² − (dxz + dyz)/2 − dz² is −0.01, with z along the axis of Vzz. These counts move charge from anions to cations, so they compare only between sites with like neighbours, and to about 0.03 electron. A positive imbalance makes Vzz more positive, but uneven p orbitals, which aren't counted, often outweigh it.", "The isomer shift is against Ir metal, from the density at the nucleus by a straight line that is fitted to the measured shifts of 7 sites. So few sites make the known error itself unsure, and five of them are complex ions, which we calculated in salts of our own choice.", "The remaining notes are on the crystal's structure and ground state.", "The magnetic order is undecided, since the lowest states are too close to rank with confidence."]}, "run_times": {"this_property": ["r²SCAN single point with electric field gradients (8 atoms, 4,000 k-points, spin-polarised): 39 s on 16 vCPUs (Intel Xeon).", "r²SCAN single point with electric field gradients on a coarser k-mesh as a check (8 atoms, 1,944 k-points, spin-polarised): 2.8 min on 4 vCPUs (Intel Xeon).", "r²SCAN single point (8 atoms, 864 k-points, spin-polarised): 98 s on 4 vCPUs (AMD EPYC).", "Together these used 28 vCPU-minutes."]}}